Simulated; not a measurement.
{"formula": "PbMo6S8", "space_group": "R-3", "property": "magnetic ground state among collinear orders", "method": {"name": "r²SCAN", "program": "dft", "known_error": "On metals with no moment on V to Ni or in an f shell in our tests, it told rightly whether a magnet has a net moment or is an antiferromagnet in 4 of 7, gave moments to 7 of 18 that have no magnetic order, and made weak magnets' moments several times too large. Its competing phases and elements may have used any of our builds. Put on one zero, their energies agreed within 0.13 meV per atom in nine of ten, but about one magnetic run in fifty ended in another state."}, "notes": ["The moments are spins alone, and a site's is that within a sphere whose radius is about 0.4 of its atom's shortest bond.", "A label such as S1 counts that element's sites, in the structure's order.", "The values leave out spin–orbit coupling."], "caution": "Some of these results are doubtful; see the notes after them.", "values": {"magnetic_order": "antiferromagnetic", "kind_of_order_is_decided_in_this_method": true, "net_moment_μB_per_formula_unit": 0.0, "site_moments_μB": {"Mo": [0.13, -0.13, 0.12, -0.12, 0.1, -0.1], "S1": [0.03, -0.03], "S2": [0.02, -0.02]}, "list_of_orders": [{"order": "spins opposed in all of the Mo–Mo pairs at 3.37 Å and all at 4.71 Å", "energy_meV_per_magnetic_atom": -0.9}, {"order": "parallel spins", "energy_meV_per_magnetic_atom": 0}]}, "structure": {"cell": {"a": 9.299, "c": 11.537}, "sites": [["Pb", "3a", 0, 0, 0], ["Mo", "18f", 0.013, 0.1708, 0.4043], ["S", "6c", 0, 0, 0.2451], ["S", "18f", 0.0106, 0.3763, 0.2512]], "relaxed_in": "r²SCAN", "starting_structure": "a measured one from the Crystallography Open Database"}, "ground_state": {"method": "r²SCAN", "program": "dft", "energy_above_hull_meV_per_atom": 0}, "notes_on_the_results": {"notes": ["By their coarse meshes of k-points, the list's energies can be several meV off.", "Spins are parallel out to 2.69 Å, and opposed in 2/3 of the Mo–Mo pairs at 3.37 Å and in none at 3.78 Å. Each spin is spread over several atoms or lies between them. The spin density's absolute value adds up to 1.36 μB per formula unit, and the moments within atomic spheres, without their signs, to 0.84. The state that counts as parallel spins has a net moment of 1.39 μB per formula unit. DFT often gives a metal weak moments that the real one lacks, so this one's may not be real.", "This is the lowest state found from 11 collinear starts. The list's distances and energies, per Mo, are from rougher runs with fewer k-points, on the structure relaxed from parallel spins. The order that ends lowest has 2/3 at 3.37 Å and 2/3 at 4.71 Å opposed. With the full k-points, and relaxed only where that promised a gain, this state lies 2.8 meV per Mo below parallel spins. Relaxing this order promised next to no gain, so its structure is the one to which the parallel start relaxed. The list leaves out the starts that lost their opposed spins, or that were compared only on other k-points. With the full k-points, the start that is lowest in the list ends 0.6 meV per Mo above this order, before either is relaxed. On the structure relaxed from parallel spins, this order lies 2.8 meV per Mo below them with the full k-points, and 2.8 below them with a finer mesh.", "The ground state's Fermi level lies about 0.3 eV below a gap of about 1.1 eV, with 4 holes between them for every 30 atoms."]}}